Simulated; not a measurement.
{"material": "A free film of cubic (fluorite, Fm-3m) CeO2 with (111) faces, 5 layers of cations thick, at its crystal's own lattice, with 5 × (HF taken up) on each face of the cell", "series": ["A free film of cubic (fluorite, Fm-3m) CeO2 with (111) faces, 5 layers of cations thick, at its crystal's own lattice, with both faces ended alike. What changes is the ending.", "A free film of cubic (fluorite, Fm-3m) CeO2 with (111) faces, 5 layers of cations thick, at its crystal's own lattice, with n × (HF taken up) on each face of the cell. What changes is the number n."], "method": "Plane-wave PAW DFT in VASP 6.6.1, with static nuclei and a 600 eV cutoff, on a neutral periodic film of Ce20O40F10H10 with 14 Å of vacuum and a dipole correction. It was cut from the crystal's r²SCAN+rVV10 structure (indexed on a cell of 5.427, 5.427 and 5.427 Å at 90.0°, 90.0° and 90.0°), with a face of 7.675 × 7.675 Å at 60.0°. Energies are on a 1×2 k-mesh that is shifted off Γ. Levels are on a 2×2 one with Γ, which can miss a band's edge, and so are HSE06's energies, as differences from r²SCAN+rVV10's. One-shot HSE06 is HSE06's energy and levels on r²SCAN+rVV10's orbitals, without self-consistency. There is no vibrational energy, substrate or electrode. The learned potential PET-MAD, with an electrostatic term of ours, relaxed 2213 arrangements of a face on 3 cuts of the crystal, with the inside held, and then 80 whole films. With its steps, r²SCAN+rVV10 relaxed 6 structures, and this is the lowest that keeps the phase. The others ended +0.15, +0.17, +0.57, +0.64 and +0.65 eV from it. No larger cell was searched, and no other phase unless the film fell into it. Every atom was free, with no symmetry. The other functionals' values are single points on that structure and on its crystal's. By our own marks, a film keeps its phase if at most a twentieth of its middle layers' bonds break, as few are new, and as vectors they lie within 0.35 Å of the crystal's on average. A bond that moves by over 1.2 Å counts as broken.", "known_errors": ["We have no measured energy for this sort of ending.", "The crystals' ionisation energies in HSE06, one-shot or self-consistent, against 9 from photoemission on oxides and GaN: 7% off on average (our mark is 10%), and 3 are too large in size; the changes between them are 71% off (mark 50%), and 24 of 27 go the right way. This missed our marks.", "A search with twice the effort, from another seed, found a lower form, by over 0.02 J/m², in 3 of 34 films with an ending or moved ions that keep their phase. The largest gain was 0.09 J/m², or 8% of their mean surface energy.", "The records give the forms so found, but a film with no such start may have missed as much.", "With hydrogen on the faces, the levels depend on which of several nearly tied arrangements is lowest. In 33 of our first 94 watered films with several forms, those within 0.1 eV of each other differed by over 0.5 eV in the vacuum's step, and by up to 1.9 eV, or 30% of an ionisation energy.", "In PBEsol, Quantum ESPRESSO's energies for each area differ from VASP's by 1.1% on average, in 82 of our bare films.", "On average over the 20 of our bare CeO2 films that had both, one-shot HSE06 differs from self-consistent HSE06 by 1.1% in the energy for each area, -0.05 eV (-0.7%) in the ionisation energy and +1.02 eV (+32.1%) in the gap."], "doubts": ["Some of these results are doubtful; see the notes after them."], "thickness_at_the_crystal's_density_nm": 1.57, "r²SCAN+rVV10_phase": "Of the 64 bonds that its middle has as cut, it has broken 0, and it has made 0 new. As vectors they lie 0.02 Å from the crystal's. The coordination there is 8.0. So it keeps its phase.", "energies": {"about": "The film's energy over that of its crystal and the gases, for the area of its two faces, so it's their mean. The cell takes up 10 HF, as free molecules at 0 K.", "surface_energy_J_per_m2": {"r²SCAN+rVV10": -0.974, "r²SCAN": -1.039, "PBEsol": -1.008, "LDA": -1.326, "one-shot HSE06": -0.934}, "the_compound's_usual_phase": "cubic (fluorite, Fm-3m)", "the_film's_energy_over_that_phase's_crystal_and_the_gases_meV_per_cation": {"r²SCAN+rVV10": -310.0, "r²SCAN": -330.8, "PBEsol": -320.8, "LDA": -422.1, "one-shot HSE06": -297.4}, "coverage": "9.80 × (HF taken up) per nm²", "energy_of_the_change_from_the_bare_film_eV": {"for": "each (HF taken up)", "r²SCAN+rVV10": -1.292, "r²SCAN": -1.198, "PBEsol": -1.168, "LDA": -1.493, "one-shot HSE06": -1.106, "methods_agree_on_the_sign": "yes"}}, "r²SCAN+rVV10_stress": {"about": "The film's stress beyond its crystal's, as the mean of its two faces. It's positive where a face would shrink, and x is along the cell's first axis.", "surface_stress_N_per_m": {"xx": -1.44, "yy": -1.17, "xy": -0.23}}, "levels_eV": {"the_top's_vacuum_over_the_bottom's": {"r²SCAN+rVV10": 0.0, "r²SCAN": 0.0, "PBEsol": 0.0, "LDA": 0.0}, "about_the_edges": "Against the vacuum beside each face. The film's own edges are its last filled and first empty levels, wherever in the film they lie. The crystal's edges are those of the bulk, placed by the mean potential at the middle layers' cations, so they leave out surface states and confinement.", "the_film's_own_edges": {"r²SCAN+rVV10": {"top": {"ionisation_energy": 8.04, "electron_affinity": 5.87}, "bottom": {"ionisation_energy": 8.04, "electron_affinity": 5.86}, "gap": 2.18}, "one-shot HSE06": {"top": {"ionisation_energy": 8.6, "electron_affinity": 4.11}, "bottom": {"ionisation_energy": 8.6, "electron_affinity": 4.11}, "gap": 4.48}}, "the_crystal's_edges": {"r²SCAN+rVV10": {"top": {"ionisation_energy": 8.04, "electron_affinity": 5.86}, "bottom": {"ionisation_energy": 8.04, "electron_affinity": 5.86}, "gap": 2.18}, "one-shot HSE06": {"top": {"ionisation_energy": 8.59, "electron_affinity": 4.14}, "bottom": {"ionisation_energy": 8.59, "electron_affinity": 4.14}, "gap": 4.44}}, "change_in_the_crystal's_ionisation_energy_from_the_bare_film_as_the_faces'_mean": {"r²SCAN+rVV10": 1.37, "one-shot HSE06": 1.38, "methods_agree_on_the_sign": "yes"}}, "r²SCAN+rVV10_structure": {"about": "Coordinations are Hoppe's effective ones, with their weighted bond lengths. An anion's charge is Bader's, with its hydrogens'. A face's anions are those down to 1.2 Å under its outer layer of cations.", "space_group_within_0.05_A": "P1", "its_cut_leaves_two_like_faces": true, "the_crystal": {"coordination": 8.0, "bond_A": 2.35, "bader_charge_e": 2.39, "anions": ["8 O on 4 cations at 2.35 Å, -1.19 e"]}, "layers_of_cations_from_the_top": {"coordination": [7.7, 8.0, 8.0, 8.0, 7.7], "bond_A": [2.314, 2.349, 2.35, 2.349, 2.314], "bader_charge_e": [2.45, 2.39, 2.39, 2.39, 2.45]}, "spacings_between_them_A": [3.129, 3.134, 3.134, 3.129], "their_changes_from_the_crystal's_percent": [-0.1, 0.0, 0.0, -0.1], "each_face's_anions_and_any_foreign_ones_inside": {"top": ["3 F on 1 cation at 2.24 Å, -0.74 e", "2 F on 3 cations at 2.37 Å, -0.75 e", "2 O on 3 cations at 2.24 Å, -1.11 e", "4 O on 4 cations at 2.35 Å, -1.18 e", "1 OH2 on 1 cation at 2.56 Å, +0.05 e", "1 OH3 on 0 cations, +0.79 e"], "bottom": ["3 F on 1 cation at 2.24 Å, -0.74 e", "2 F on 3 cations at 2.37 Å, -0.75 e", "2 O on 3 cations at 2.24 Å, -1.11 e", "4 O on 4 cations at 2.35 Å, -1.18 e", "1 OH2 on 1 cation at 2.56 Å, +0.05 e", "1 OH3 on 0 cations, +0.79 e"]}, "cell_A": [[7.675, 0.0, 0.0], [3.837, 6.646, 0.0], [0.0, 0.0, 33.4]], "fractional_positions": {"O": "0.1736 0.6630 0.7907; 0.7635 0.4876 0.7572; 0.9980 0.0081 0.7066; 0.0026 0.4958 0.6994; 0.6507 0.6766 0.6646; 0.1761 0.6679 0.6643; 0.6595 0.1667 0.6640; 0.1810 0.1544 0.6633; 0.8362 0.3330 0.6188; 0.8374 0.8302 0.6179; 0.3291 0.3365 0.6166; 0.3299 0.8339 0.6157; 0.5018 0.0003 0.5708; 0.5035 0.4969 0.5706; 0.9959 0.0033 0.5701; 0.9977 0.4999 0.5699; 0.1668 0.6674 0.5237; 0.6648 0.6683 0.5236; 0.1678 0.1652 0.5233; 0.6659 0.1662 0.5232; 0.3323 0.3350 0.4767; 0.8322 0.3350 0.4767; 0.3338 0.8319 0.4765; 0.8337 0.8319 0.4764; 0.9989 0.0027 0.4300; 0.4973 0.0036 0.4300; 0.0020 0.4966 0.4293; 0.5005 0.4973 0.4292; 0.6655 0.6701 0.3842; 0.1635 0.6707 0.3835; 0.6694 0.1624 0.3820; 0.1671 0.1634 0.3813; 0.3453 0.8187 0.3367; 0.3329 0.3404 0.3360; 0.8321 0.8235 0.3357; 0.8233 0.3491 0.3355; 0.0039 0.9971 0.3006; 0.4916 0.0018 0.2934; 0.0124 0.2363 0.2428; 0.8369 0.8263 0.2093", "H": "0.0322 0.7330 0.7790; 0.2465 0.7311 0.7785; 0.2408 0.5219 0.7777; 0.6204 0.5760 0.7621; 0.8210 0.5744 0.7612; 0.9255 0.1789 0.2388; 0.9241 0.3794 0.2379; 0.9780 0.7590 0.2223; 0.7688 0.7535 0.2215; 0.7669 0.9677 0.2210", "F": "0.8498 0.7955 0.7549; 0.3610 0.7985 0.7548; 0.3188 0.3479 0.7531; 0.5017 0.0003 0.7108; 0.5030 0.4907 0.7080; 0.0090 0.4968 0.2920; 0.4996 0.4980 0.2892; 0.1519 0.6809 0.2470; 0.7012 0.6389 0.2452; 0.7043 0.1501 0.2451", "Ce": "0.8419 0.8314 0.6879; 0.3241 0.8387 0.6878; 0.8430 0.3297 0.6875; 0.3253 0.3346 0.6869; 0.6653 0.6675 0.5945; 0.6662 0.1666 0.5943; 0.1668 0.6670 0.5934; 0.1672 0.1659 0.5932; 0.5006 0.4992 0.5001; 0.5001 0.0003 0.5001; 0.9993 0.4999 0.5000; 0.9987 0.0010 0.4999; 0.3339 0.8325 0.4069; 0.8328 0.8329 0.4065; 0.3332 0.3337 0.4058; 0.8322 0.3346 0.4055; 0.1652 0.6744 0.3131; 0.1701 0.1568 0.3126; 0.6609 0.6757 0.3122; 0.6683 0.1579 0.3121"}}, "notes_on_the_results": {"doubts": ["Some of its molecules are on no cation, and can turn at little cost, so its levels and the vacuum's step are those of just one of many nearly tied arrangements."]}, "run_times": ["a crystal's r²SCAN+rVV10 relaxation in VASP, with steps from PET-MAD (12 atoms): 352 s on 16 vCPUs (AMD EPYC).", "a search of the faces with the learned potential PET-MAD, 7 runs (60 to 80 atoms): 250 to 1,730 s each on 16 vCPUs (AMD EPYC, Intel Xeon).", "a film's r²SCAN+rVV10 relaxation in VASP, with steps from PET-MAD, 3 runs (60 to 80 atoms): 969 to 2,342 s each on 16 vCPUs (AMD EPYC, Intel Xeon).", "a film's r²SCAN+rVV10 relaxation in VASP, with steps from PET-MAD, 6 runs (80 atoms): 615 to 2,208 s each on 32 vCPUs (AMD EPYC, Intel Xeon).", "relaxations with the learned potential PET-MAD, 4 runs (60 to 80 atoms): 48 to 89 s each on 8 vCPUs (AMD EPYC, Intel Xeon).", "a film's single points in VASP, in r²SCAN+rVV10, r²SCAN, PBEsol and the LDA, with Bader's charges by critic2 (80 atoms): 1,720 s on 32 vCPUs (AMD EPYC).", "a film's one-shot HSE06 single point in VASP, after one in r²SCAN+rVV10 (80 atoms): 1,678 s on 32 vCPUs (AMD EPYC).", "a crystal's single points in VASP, in r²SCAN+rVV10, r²SCAN, PBEsol and the LDA, with Bader's charges by critic2 (12 atoms): 293 s on 8 vCPUs (AMD EPYC).", "a crystal's one-shot HSE06 single point in VASP, after one in r²SCAN+rVV10, 2 runs (12 atoms): 158 to 284 s each on 8 vCPUs (AMD EPYC).", "a crystal's single points in VASP, in r²SCAN+rVV10, r²SCAN, PBEsol and the LDA, with Bader's charges by critic2 (12 atoms): 230 s on 16 vCPUs (AMD EPYC).", "a film's single points in VASP, in r²SCAN+rVV10, r²SCAN, PBEsol and the LDA, with Bader's charges by critic2 (60 atoms): 1,842 s on 16 vCPUs (Intel Xeon).", "a film's one-shot HSE06 single point in VASP, after one in r²SCAN+rVV10 (60 atoms): 2,303 s on 16 vCPUs (Intel Xeon).", "a molecule's r²SCAN+rVV10 relaxation in VASP, and its single points in the other functionals (2 atoms): 496 s on 16 vCPUs (AMD EPYC)."]}